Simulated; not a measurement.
{"material": "amorphous SiO₂/largely crystalline HfO₂ with an oxide layer of 50% Na and 50% Ti", "family": "dipole layers between amorphous silica and largely crystalline hafnia", "design": {"dopant": "Ti", "codopant": "Na", "share": 50}, "added_cations_1e14_per_cm2": {"Na": 3.63, "Ti": 3.63}, "method": "Learned potentials made this structure. NEP89 quenched the two films, and PET-MAD relaxed them, and then, with every mass set to 25 u, melted the middle of the stack at 5000 K, held it at 3200 K for 4.5 ps, cooled it to 1400 K in 9 ps and then to 100 K, and relaxed it. r²SCAN at 500 eV (PAW, Γ point, dipole correction) then relaxed it for up to 12 steps, towards 0.12 eV/Å. Atoms tagged 0 stayed where the potentials put them, and those tagged 2 moved as one body. The undoped stacks' and crystalline oxides' values were calculated beforehand in the DFT code, with the same PAW files. A threshold shift is the vacuum step of a blank, which is the same stack with a layer of HfO₂, less this stack's.", "check_against_measurements": "This method missed its check: for six elements, differences between mean shifts were 0.32 V off, where 0.25 was allowed and predicting no change gives 0.44. That supports a large change's direction, and not its size. The other quantities are unchecked. No measured shift was compared for Na. Measured with Ti alone, in other stacks: about +0.25 V for 1 nm of its oxide (Maeng et al., Applied Physics Letters 96, 082905, 2010).", "limits": "There is no silicon channel, gate metal or fixed charge, and the layer was put at the interface by hand. The potentials have no explicit long-range electrostatics. PET-MAD's energies favour large dipoles more than r²SCAN's do, so it probably exaggerates differences between layers. The slab's free faces can set its gap. The melt's height is fixed by an assumed volume for each oxide, which the added thickness mostly repeats.", "note": "This is one small glass. Its step scatters from glass to glass by 0.6 to 1.2 V, depending on the layer, so only the mean of many is a prediction. A state's shares are as the DFT code divides it among the atoms, and another division would give other shares.", "zero_of_the_shifts": "The blank only adds HfO₂ to HfO₂, which should shift nothing, yet its vacuum step lies 0.26 ± 0.05 V from that of the stack with no layer, for an unknown cause. So the zero of these shifts is unsure by about that much, and those from the blank were mostly more negative than the measured ones.", "threshold_shift_of_all_cells_V": {"mean": -0.97, "standard_error": 0.075, "cells": 127, "mean_from_the_stack_with_no_layer": -0.704}, "r2SCAN": {"vacuum_step_hafnia_less_silica_eV": 0.797, "slab_gap_eV": 3.047, "highest_filled_state_shares": {"O": 0.95, "Si": 0.0, "Hf": 0.05, "Na": 0.0, "Ti": 0.0}, "lowest_empty_state_shares": {"O": 0.21, "Si": 0.01, "Hf": 0.04, "Na": 0.0, "Ti": 0.74}, "threshold_shift_V": -2.619, "largest_force_left_eV_per_angstrom": 0.491, "dopants": {"Na": {"effective_coordination_number": 4.46, "oxygen_bond_angstrom": 2.381, "share_of_its_oxygens_on_Si": 0.79, "share_of_its_oxygens_on_Hf": 0.21}, "Ti": {"effective_coordination_number": 4.8, "oxygen_bond_angstrom": 1.892, "share_of_its_oxygens_on_Si": 0.29, "share_of_its_oxygens_on_Hf": 0.65}}, "Si_O_Si_bridges": 42, "oxygens_on_one_Si": 12, "O_O_bonds": 0}, "structure_from_the_learned_potentials": {"cell_angstrom": [10.5, 10.5, 28.0], "elements": "O O Si O O O O O O Si Si Si Si O O Si O Si O O O Si Si O O Si O O Si O O O O Si O Si Si O O Si O O O O O O O O Si O O O Si O O O O Si Si Si Si O Si Si O O O O O Si O O Hf O O Hf O Hf Hf O O O Hf Hf O O Hf O Hf O Hf O O O Hf O Hf O O O O O Hf O O O O O O O O O O O O O O O O Hf O O Hf Hf O O O Hf O O Hf Hf O O O Hf O O Hf Hf O Hf Hf Hf O O O O O O Na Ti Ti O Ti O O O Na Na Ti Na", "tags": "110010010100100011101110111010101001111001101001011001010110000100111010212121212121211122222212111112212222111211112111111211222211222212212122111111111111111111", "positions_angstrom": [[10.39, 6.223, 13.678], [4.265, 8.773, 9.756], [0.344, 5.976, 6.115], [9.718, 9.804, 5.304], [2.959, 2.195, 8.674], [4.152, 6.838, 7.802], [7.251, 0.693, 5.188], [7.933, 5.475, 14.103], [0.529, 8.757, 7.422], [6.77, 0.123, 11.292], [0.458, 9.596, 8.794], [3.5, 6.407, 6.375], [1.426, 0.637, 14.675], [6.832, 5.11, 6.665], [0.654, 3.058, 7.847], [5.507, 4.121, 6.533], [6.828, 0.087, 9.64], [9.091, 8.613, 11.125], [8.133, 5.488, 9.103], [6.113, 8.684, 7.808], [3.367, 4.618, 9.822], [4.023, 3.356, 9.222], [8.112, 5.577, 10.737], [4.323, 5.068, 5.918], [10.36, 8.462, 12.115], [2.977, 9.399, 10.607], [6.735, 7.633, 15.025], [5.189, 3.599, 8.041], [1.356, 2.036, 8.918], [5.562, 2.706, 5.661], [9.797, 3.639, 14.119], [8.28, 10.356, 7.391], [9.184, 4.916, 11.764], [6.818, 10.139, 8.074], [4.544, 0.043, 5.272], [1.994, 1.571, 11.835], [4.032, 3.298, 13.634], [5.458, 10.032, 12.015], [9.627, 9.157, 9.662], [5.759, 1.071, 5.825], [3.595, 9.379, 7.422], [5.324, 7.338, 12.379], [5.09, 2.591, 10.267], [9.48, 6.137, 7.045], [3.41, 4.628, 14.3], [8.721, 3.647, 7.395], [3.735, 7.748, 5.413], [1.688, 9.079, 9.712], [0.486, 8.895, 5.788], [1.063, 1.032, 13.08], [8.223, 7.205, 10.975], [1.92, 6.02, 6.593], [4.563, 8.34, 8.226], [6.879, 4.468, 10.923], [1.916, 9.595, 5.343], [5.285, 3.78, 12.694], [0.292, 7.362, 5.219], [4.643, 8.697, 12.726], [6.052, 3.16, 11.429], [8.717, 0.44, 5.92], [3.476, 9.358, 5.794], [0.119, 4.393, 5.636], [10.071, 3.192, 6.63], [9.339, 5.027, 13.422], [9.642, 1.796, 5.918], [0.574, 0.648, 8.418], [3.117, 8.588, 11.985], [2.903, 0.456, 11.055], [3.024, 2.582, 12.592], [8.234, 5.179, 7.532], [8.106, 9.803, 11.727], [5.866, 0.78, 7.421], [6.601, 5.799, 21.286], [8.146, 2.239, 15.877], [4.852, 6.913, 20.994], [4.756, 6.745, 18.425], [6.6, 4.426, 22.758], [5.225, 3.44, 16.73], [1.354, 3.136, 22.386], [6.052, 8.354, 18.569], [3.103, 4.427, 22.756], [6.691, 0.294, 19.171], [8.353, 8.386, 22.381], [4.892, 0.38, 15.254], [1.355, 9.641, 20.799], [6.593, 5.815, 19.112], [8.232, 4.599, 18.664], [6.094, 5.175, 16.233], [3.101, 5.799, 21.283], [3.102, 9.676, 22.758], [10.102, 0.553, 21.282], [10.102, 4.429, 22.758], [3.102, 1.986, 22.812], [6.602, 7.236, 22.81], [1.253, 0.997, 18.189], [1.354, 4.39, 20.802], [1.296, 8.242, 18.971], [1.993, 7.072, 14.801], [3.951, 6.835, 16.522], [4.906, 2.534, 14.807], [3.506, 8.335, 18.858], [8.35, 4.391, 20.803], [8.353, 3.135, 22.385], [1.483, 9.561, 17.444], [10.102, 1.988, 22.81], [3.101, 7.235, 22.808], [4.852, 1.664, 20.995], [10.102, 7.239, 22.809], [8.224, 10.116, 17.157], [8.812, 4.953, 16.721], [10.137, 5.393, 19.15], [8.351, 9.64, 20.798], [3.541, 4.319, 17.109], [10.207, 0.49, 19.178], [5.485, 1.324, 17.055], [8.128, 7.574, 17.034], [8.352, 6.915, 20.994], [1.078, 4.678, 16.251], [9.889, 8.158, 19.129], [7.618, 1.55, 17.672], [4.249, 9.649, 16.714], [6.608, 3.304, 18.207], [9.905, 3.234, 16.137], [6.602, 0.55, 21.285], [1.241, 2.942, 18.087], [3.065, 0.612, 19.112], [10.102, 9.679, 22.751], [1.353, 8.386, 22.382], [4.852, 9.637, 20.8], [1.354, 1.667, 20.995], [8.091, 8.861, 18.701], [1.46, 4.86, 18.434], [4.853, 4.388, 20.8], [6.603, 1.986, 22.811], [6.603, 9.677, 22.756], [4.853, 8.383, 22.384], [3.132, 5.735, 19.238], [8.352, 1.667, 20.994], [3.102, 0.55, 21.286], [2.673, 8.448, 16.154], [1.352, 6.916, 20.993], [4.79, 10.038, 18.637], [10.101, 5.801, 21.286], [4.853, 3.135, 22.384], [1.121, 2.187, 10.562], [6.95, 1.76, 11.719], [6.808, 10.388, 14.833], [9.119, 2.809, 18.157], [9.347, 8.631, 14.647], [2.932, 1.016, 15.04], [7.064, 2.483, 8.82], [7.572, 6.15, 15.836], [0.303, 7.977, 13.852], [1.357, 9.492, 14.732], [2.598, 5.525, 15.726], [4.266, 9.179, 14.229], [0.494, 1.382, 15.831], [1.562, 6.909, 17.496], [3.834, 6.31, 11.055], [5.6, 5.901, 13.886], [7.792, 8.98, 15.557], [8.341, 1.471, 13.796]]}, "structure_after_r2SCAN": {"cell_angstrom": [10.5, 10.5, 28.0], "elements": "O O Si O O O O O O Si Si Si Si O O Si O Si O O O Si Si O O Si O O Si O O O O Si O Si Si O O Si O O O O O O O O Si O O O Si O O O O Si Si Si Si O Si Si O O O O O Si O O Hf O O Hf O Hf Hf O O O Hf Hf O O Hf O Hf O Hf O O O Hf O Hf O O O O O Hf O O O O O O O O O O O O O O O O Hf O O Hf Hf O O O Hf O O Hf Hf O O O Hf O O Hf Hf O Hf Hf Hf O O O O O O Na Ti Ti O Ti O O O Na Na Ti Na", "tags": "110010010100100011101110111010101001111001101001011001010110000100111010212121212121211122222212111112212222111211112111111211222211222212212122111111111111111111", "positions_angstrom": [[10.782, 5.88, 13.274], [4.297, 8.824, 9.727], [0.344, 5.976, 6.115], [9.718, 9.804, 5.304], [2.986, 2.155, 8.619], [4.152, 6.838, 7.802], [7.251, 0.693, 5.188], [8.247, 5.304, 13.794], [0.529, 8.757, 7.422], [6.841, -0.031, 11.28], [0.458, 9.596, 8.794], [3.5, 6.407, 6.375], [1.532, 0.346, 14.472], [6.832, 5.11, 6.665], [0.654, 3.058, 7.847], [5.507, 4.121, 6.533], [6.88, 0.035, 9.634], [9.165, 8.472, 11.071], [8.078, 5.493, 9.073], [6.113, 8.684, 7.808], [3.395, 4.47, 9.935], [4.07, 3.272, 9.239], [8.21, 5.432, 10.693], [4.323, 5.068, 5.918], [10.492, 8.314, 11.952], [2.991, 9.366, 10.562], [6.862, 7.364, 14.737], [5.189, 3.599, 8.041], [1.385, 2.027, 8.887], [5.562, 2.706, 5.661], [10.021, 3.354, 13.854], [8.28, 10.356, 7.391], [9.4, 4.687, 11.487], [6.818, 10.139, 8.074], [4.544, 0.043, 5.272], [2.046, 1.521, 11.75], [4.089, 3.239, 13.52], [5.527, 9.822, 11.941], [9.622, 9.097, 9.609], [5.759, 1.071, 5.825], [3.595, 9.379, 7.422], [5.227, 7.059, 12.104], [5.181, 2.459, 10.198], [9.48, 6.137, 7.045], [3.525, 4.613, 14.091], [8.721, 3.647, 7.395], [3.735, 7.748, 5.413], [1.695, 9.075, 9.681], [0.486, 8.895, 5.788], [1.138, 0.901, 12.951], [8.316, 7.052, 10.999], [1.92, 6.02, 6.593], [4.563, 8.34, 8.226], [7.037, 4.254, 10.87], [1.916, 9.595, 5.343], [5.379, 3.642, 12.603], [0.292, 7.362, 5.219], [4.687, 8.455, 12.519], [6.152, 2.993, 11.374], [8.717, 0.44, 5.92], [3.476, 9.358, 5.794], [0.119, 4.393, 5.636], [10.071, 3.192, 6.63], [9.639, 4.753, 13.146], [9.642, 1.796, 5.918], [0.574, 0.648, 8.418], [3.114, 8.519, 11.915], [2.977, 0.428, 10.982], [3.045, 2.527, 12.523], [8.234, 5.179, 7.532], [8.182, 9.654, 11.695], [5.866, 0.78, 7.421], [6.795, 5.478, 20.996], [8.371, 1.955, 15.593], [5.046, 6.592, 20.705], [4.918, 6.509, 18.201], [6.793, 4.105, 22.468], [5.384, 3.25, 16.535], [1.547, 2.815, 22.096], [6.267, 8.063, 18.376], [3.297, 4.106, 22.467], [6.891, 0.029, 18.879], [8.546, 8.065, 22.092], [5.168, 0.209, 15.024], [1.548, 9.32, 20.51], [6.768, 5.519, 18.81], [8.411, 4.324, 18.406], [6.276, 4.874, 15.844], [3.294, 5.478, 20.994], [3.295, 9.355, 22.468], [10.296, 0.232, 20.992], [10.296, 4.108, 22.469], [3.296, 1.665, 22.523], [6.796, 6.915, 22.521], [1.456, 0.653, 17.852], [1.547, 4.069, 20.512], [1.523, 7.903, 18.61], [2.14, 6.909, 14.596], [4.066, 6.72, 16.297], [4.85, 2.341, 14.652], [3.691, 8.066, 18.65], [8.544, 4.07, 20.514], [8.546, 2.814, 22.096], [1.785, 9.21, 17.061], [10.296, 1.667, 22.52], [3.295, 6.914, 22.519], [5.046, 1.343, 20.706], [10.296, 6.918, 22.52], [8.382, 9.819, 16.856], [8.974, 4.678, 16.438], [10.314, 5.047, 18.888], [8.544, 9.319, 20.508], [3.69, 4.122, 16.89], [10.413, 0.155, 18.846], [5.729, 1.145, 16.733], [8.247, 7.278, 16.755], [8.545, 6.594, 20.705], [1.22, 4.387, 15.97], [10.097, 7.85, 18.774], [7.822, 1.286, 17.377], [4.697, 9.386, 16.463], [6.811, 3.035, 17.946], [10.131, 2.97, 15.941], [6.795, 0.229, 20.996], [1.371, 2.6, 17.697], [3.26, 0.328, 18.802], [10.295, 9.358, 22.462], [1.547, 8.065, 22.092], [5.045, 9.316, 20.511], [1.547, 1.346, 20.705], [8.302, 8.59, 18.432], [1.664, 4.493, 18.253], [5.047, 4.067, 20.51], [6.796, 1.665, 22.522], [6.796, 9.356, 22.467], [5.046, 8.062, 22.095], [3.357, 5.419, 18.99], [8.545, 1.346, 20.705], [3.295, 0.229, 20.996], [3.072, 8.437, 15.598], [1.545, 6.595, 20.704], [5.003, 9.746, 18.416], [10.295, 5.48, 20.996], [5.047, 2.814, 22.094], [1.15, 2.16, 10.519], [6.992, 1.584, 11.731], [7.0, 10.127, 14.509], [9.309, 2.537, 17.886], [9.465, 8.125, 14.444], [3.071, 0.468, 14.957], [7.13, 2.482, 8.776], [7.789, 5.87, 15.553], [0.461, 7.668, 13.635], [1.401, 9.232, 14.364], [2.673, 5.414, 15.633], [4.409, 8.879, 14.068], [0.625, 1.056, 15.628], [1.703, 6.375, 17.348], [3.301, 5.849, 11.63], [5.843, 5.704, 13.595], [7.924, 8.676, 15.292], [8.734, 1.256, 13.531]]}, "run_times": ["melt and quench of 2 cells with the learned potential PET-MAD, 64 runs (162 atoms): 1,758 to 5,861 s each on 4 vCPUs (AMD EPYC, Intel Xeon).", "r²SCAN relaxation, 127 runs (162 atoms): 90 to 885 s each on 16 vCPUs (AMD EPYC, Intel Xeon).", "HSE06 single point, 4 runs (162 atoms): 445 to 780 s each on 16 vCPUs (AMD EPYC, Intel Xeon)."]}